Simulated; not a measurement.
{"formula": "Ca4AuSnN2", "space_group": "Amm2", "property": "Mössbauer parameters", "of": {"nucleus": "197Au"}, "method": {"name": "r²SCAN", "program": "dft", "known_error": "Those of linear gold(I) were 11 to 38% too small, and those of square-planar gold(III) up to 1.9 mm/s off, most of all where the measured one is near zero."}, "notes": ["Spin–orbit coupling is left out, which can move the gradients at and beside Au and Sn. In our tests it moved some heavy elements' by next to nothing, and Bi's in Bi₂Se₃ by over half.", "The line was fitted to shifts from −1.47 to +2.45 mm/s, so one outside that range may be further off."], "values": {"sites": {"Au": {"isomer_shift_mm_per_s": null, "quadrupole_splitting_mm_per_s": -4.59, "Vzz_1e21_V_per_m2": -43.2, "asymmetry": 0.09, "Vzz_axis": "along a"}}}, "structure": {"cell": {"a": 4.931, "b": 3.543, "c": 19.208}, "sites": [["Ca", "2a", 0, 0, 0], ["Ca", "2a", 0, 0, 0.1676], ["Ca", "2b", 0.5, 0, 0.3959], ["Ca", "2b", 0.5, 0, 0.5648], ["Au", "2a", 0, 0, 0.8105], ["Sn", "2b", 0.5, 0, 0.7498], ["N", "2a", 0, 0, 0.5843], ["N", "2b", 0.5, 0, 0.9785]], "relaxed_in": "r²SCAN", "starting_structure": "a calculated one from the Open Quantum Materials Database"}, "ground_state": {"method": "r²SCAN", "program": "dft", "energy_above_hull_meV_per_atom": 37, "magnetic_order": "none"}, "notes_on_the_results": {"notes": ["The parameters are for atoms at rest. Velocities are for the γ ray of 77.3 keV. The splitting has the sign of eQVzz, for the ground level's tabulated quadrupole moment Q of +547 mb (Stone, IAEA, INDC(NDS)-0833, 2021).", "At Au the isomer shift comes out as +4.53 mm/s.", "By Löwdin's projections in the DFT code, Au's d orbitals hold 9.72 electrons, and dxy + dx²−y² − (dxz + dyz)/2 − dz² is +0.09, with z along the axis of Vzz. These counts move charge from anions to cations, so they compare only between sites with like neighbours, and to about 0.03 electron. A positive imbalance makes Vzz more positive, but uneven p orbitals, which aren't counted, often outweigh it.", "The isomer shift is against a source in Pt, from the density at the nucleus by a straight line that is fitted to the measured shifts of 12 sites. It misses those by nearly a fifth of their range, so the shift isn't given as a value."]}, "run_times": {"this_property": ["r²SCAN single point with electric field gradients (8 atoms, 2,688 k-points): 91 s on 4 vCPUs (Intel Xeon).", "r²SCAN single point with electric field gradients on a coarser k-mesh as a check (8 atoms, 1,188 k-points): 2.3 min on 4 vCPUs (Intel Xeon).", "r²SCAN single point (8 atoms, 560 k-points): 36 s on 4 vCPUs (AMD EPYC).", "Together these used 18 vCPU-minutes."]}}